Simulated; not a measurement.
{"formula": "KNaSmTaO5", "space_group": "P4/nmm", "property": "lattice thermal conductivity", "of": {"temperature_K": 600}, "method": {"name": "the phonons' Boltzmann equation with three-phonon, four-phonon and isotope scattering, and wave-like tunnelling between branches, on forces from r²SCAN", "program": "Our DFT code, phono3py 4.13 and FourPhonon 1.3, with our own scripts for the force constants", "known_error": "In our tests near 300 K, some in PBEsol, crystals that were too anharmonic for this method or had imaginary modes came out at 0.3 to 4 times the measured value."}, "notes": ["The crystal is taken as perfectly ordered, and any mixing of its elements on one kind of site, as in a solid solution, would usually lower the conductivity, and greatly if their masses differ widely.", "An element's sites are numbered in the order in which the structure lists them.", "Wavevectors q are in the reciprocal axes of the conventional cell.", "Our tests of these vibrations against measurement had no crystal with a partly filled 4f shell in the core.", "The values leave out spin–orbit coupling.", "The remaining notes are on the crystal's structure and ground state.", "Sm is calculated as trivalent, with its 4f electrons held in the core, so their moment and levels are left out. Its PAW file is pslibrary's, regenerated with an added f projector that was set by agreement with VASP.", "Sm's empty 4f level may really lie below the conduction band, and narrow the gap.", "The gap in r²SCAN is usually too narrow, unless a real 4f level lies inside it.", "The ground state's values with spin–orbit coupling are our DFT code's without it, plus the changes that VASP finds in r²SCAN, since our DFT code can't add it with our PAW files that hold 4f electrons in the core."], "caution": "Some of these results are doubtful; see the notes after them.", "values": {"conductivity_W_per_m_K": null}, "structure": {"origin_choice": 2, "cell": {"a": 5.691, "c": 8.226}, "sites": [["K", "2a", 0.75, 0.25, 0], ["Na", "2c", 0.25, 0.25, 0.2411], ["Sm", "2b", 0.75, 0.25, 0.5], ["Ta", "2c", 0.25, 0.25, 0.7407], ["O", "2c", 0.25, 0.25, 0.9649], ["O", "8j", 0.0187, 0.0187, 0.6693]], "relaxed_in": "r²SCAN", "starting_structure": "a calculated one from the Materials Project"}, "ground_state": {"method": "r²SCAN", "program": "our DFT code", "energy_above_hull_meV_per_atom": 0, "magnetic_order_without_4f_moments": "none"}, "notes_on_the_results": {"notes": ["The conductivity isn't settled, since at 600 K the calculated widths of its phonons are on average 9.9% of their frequencies, and we trust this perturbation theory only up to 8%. The fitted force constants give no imaginary phonon.", "The solution itself came to 1.65 W/(m K), as a mean over directions. That and the figures below may be far off, and count as no values. In our tests, crystals that were too anharmonic mostly came out at 0.4 to 0.9 times their measured conductivities, but CuI at 4 times. The force constants were fitted to the forces in 66 randomly displaced supercells, with Born charges found by perturbation theory in our DFT code with r²SCAN.", "By direction, the solution came to 1.85 W/(m K) in the plane of a and b, and 1.26 along c.", "The heat capacity is 2.63 MJ/(m³ K). In displacements as large as classical thermal motion's, the cubic forces are 22% of the harmonic ones. The strongest bonds set that figure, which says little of a loosely held atom. Over all the modes, most of which carry little heat, the phonons' widths are on average 9.9% of their frequencies. Four-phonon collisions make 17% of the scattering of those that carry the heat.", "Half of the heat is carried by phonons below 47 cm⁻¹, and nine tenths below 360, in a spectrum that reaches 844 and whose widest gap runs from 768 to 813. Half is carried by free paths of over 13 nm, in modes that hold 0.47% of the heat capacity. Half is carried by phonons that are faster than 2.4 km/s, and half by those that live longer than 5.4 ps. These medians follow whichever modes still carry the heat, so more scattering can raise them.", "By frequency, in steps of 100 cm⁻¹ from zero, the shares of the heat are 76, 7, 4, 5, 2 and 1%, with 4% above 600. By branch, counted from the lowest at each wavevector, the first 6 carry 18, 26, 23, 2, 5 and 2%, and the other 48 together 24%.", "These are the 8 modes with the largest shares of the heat on this mesh of 405 wavevectors, each with its number of equivalent wavevectors, its frequency, speed and lifetime, and their joint share: branch 3 at q = (1/9, 0, 0), ×4, 37 cm⁻¹, 5.5 km/s, 11 ps, 7.5%; branch 3 at q = (1/9, 0, 1/5), ×8, 48 cm⁻¹, 4.3 km/s, 5.7 ps, 4.6%; branch 2 at q = (1/9, 0, 0), ×4, 16 cm⁻¹, 2.4 km/s, 36 ps, 4.6%; branch 3 at q = (1/9, 1/9, 0), ×4, 46 cm⁻¹, 4.7 km/s, 8.3 ps, 3.7%; branch 1 at q = (1/9, 0, 0), ×4, 15 cm⁻¹, 2.3 km/s, 29 ps, 3.4%; branch 2 at q = (1/9, 1/9, 1/5), ×8, 38 cm⁻¹, 3.0 km/s, 8.6 ps, 3.1%; branch 2 at q = (1/9, 0, 1/5), ×8, 30 cm⁻¹, 2.6 km/s, 8.9 ps, 2.8%; branch 1 at q = (1/9, 0, 1/5), ×8, 24 cm⁻¹, 2.2 km/s, 12 ps, 2.7%. The modes nearest Γ also stand for the longer waves that the mesh misses, so their shares, and those of the lowest frequencies, depend on the mesh. The four-phonon rates are sampled at random, so the lifetime and share of a mode that is scattered mostly that way can be far off.", "It would be 17% higher without four-phonon scattering, the same with one isotope of each element, and the same by relaxation times. Tunnelling between modes gives 30% of it, or 0.50 W/(m K), which is left out of the shares of the heat above. Our own correction for the longest sound waves, which phono3py's mesh samples poorly, gives 11% of the conductivity. In grains of 100 nm, whose walls scatter every phonon, it is 1.43 W/(m K), or 87% as much. That includes 0.50 W/(m K) of tunnelling, which was calculated again with the walls' scattering added to the modes' widths. Of the heat in those grains, tunnelling aside, half is carried below 49 cm⁻¹ and nine tenths below 395, and the lowest three branches carry 59%. With tunnelling, the conductivity within such a grain is 1.61 W/(m K) along a, 1.61 along b and 1.09 along c. Tunnelling isn't calculated again for the mean values without four-phonon scattering and with one isotope of each element, but is held at 0.50 W/(m K).", "By the fitted force constants, the lowest optical mode at Γ is 68 cm⁻¹, moving the atoms mostly along c, with 89% of its kinetic energy on K and 11% on Sm; and the lowest mode of the waves that double the cell, at M, is 28 cm⁻¹, moving the atoms mostly along c, with 60% of its kinetic energy on K, 19% on O (13% on O2) and 11% on Ta. Under 40 cm⁻¹ the fit can be off by tens of cm⁻¹, and can hide a weak instability. A mode can be low because its atoms are heavy, so these shares needn't show which atom is held most loosely.", "At 600 K its phonons are strongly damped. Heat then also shifts their frequencies, which is left out, and can change the value by a third or more. The 4f levels of Sm, which scatter phonons and hold heat in a real crystal, are left out.", "A separate calculation of its harmonic spectrum, by frozen waves, found no imaginary mode at its own wavevectors."]}, "run_times": {"this_property": ["Drawing of randomly displaced supercells: 2 s on 4 vCPUs (AMD EPYC).", "Our DFT code, r²SCAN single point, 62 runs: from 9 s (54 atoms, 2×2×2 k-mesh) to 33 s (90 atoms, 9 k-points) on 16 vCPUs (AMD EPYC), summing to 16 min.", "Our DFT code, r²SCAN single point, 8 runs (54 atoms, 6 k-points): 19 to 33 s each on 4 vCPUs (AMD EPYC), summing to 3.4 min.", "Our DFT code, r²SCAN DFPT permittivity and Born charges with their ground state (18 atoms, 36 k-points): 72 s on 16 vCPUs (AMD EPYC).", "phono3py and FourPhonon, phonon Boltzmann transport with three-phonon scattering and randomly sampled four-phonon processes, after a fit of force constants to given forces (18 atoms, 405 three-phonon q-points): 2.2 min on 16 vCPUs (Intel Xeon).", "Together these used 5.4 vCPU-hours."]}}